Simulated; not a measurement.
{"fragment": "CCHCHC", "formula": "C4H2", "face": "Ir(211)", "about": "Part of a network of reactions for the thermal atomic layer deposition of Ir on itself. The slab was cut from the crystal at rev-vdW-DF2's lattice (a = 3.859 Å), and is 8.5 Å thick, with its lowest 50% of atoms held. It has (111) terraces three atoms wide, between (100) steps. In rev-vdW-DF2's tests of this slab with Cl, CO and an adatom, a finer k-mesh than the energies' moved an energy of adsorption by up to 0.008 eV (0.4%), a wider cell (where the site was the same) by 0.009 eV (0.5%), and more held layers by 0.02 eV (1.2%), where the percentages are of those energies' mean size.", "method": "Plane-wave PAW DFT. rev-vdW-DF2 made the structures and vibrations, from starts that learned potentials proposed, and r²SCAN+rVV10, optB88-vdW and RPBE are single points on those structures. optB88-vdW is close kin to rev-vdW-DF2, so their agreement shows little, and RPBE has no dispersion, so it binds large fragments too weakly. A star marks what is adsorbed. Each fragment is alone in its cell on a clean face, where a film that grows is crowded and rough. Energies are electronic, with no zero-point energy unless they say so. The slab is Ir72, with its lowest 36 atoms held, in a cell of 1.09 nm² by 25 Å, with a dipole correction. Its k-mesh is 2×2 shifted for structures and 3×3 shifted for energies, which are extrapolated from a Gaussian smearing of 0.2 eV. Each energy had a search for lower electronic states. rev-vdW-DF2's also tested for a magnet, and the other methods have spin only where it found one. Free molecules and solids were relaxed in rev-vdW-DF2 too, in cells and meshes of their own, and each method has one cutoff for them and the slab. Atoms count as bonded within 1.22 times the sum of their covalent radii plus 0.1 Å, and hollows of different stacking aren't told apart. Wavenumbers are with the slab held still, so by the reduced mass the stretch of a bond to one of its atoms is too low, by up to about half where that atom is much the lighter.", "search": "The learned potential PET-MAD relaxed 112 starts, which were made by docking it at random sites. It then tried 64 changes to the lowest. Another learned potential relaxed 144 more starts. DFT relaxed 5 of the proposed structures.", "known_errors": ["Against 9 binding energies of H, O and small molecules on Ru, Rh and Ir, derived from measurements, the mean absolute error was 0.33 eV (29% of the mean size) in rev-vdW-DF2, 0.49 (43%) in r²SCAN+rVV10, 0.33 (29%) in optB88-vdW and 0.29 (25%) in RPBE. In rev-vdW-DF2, all of them were too strong. RPBE's error is mostly that of NH₃ and two alkanes, which it binds too weakly or not at all. In rev-vdW-DF2, 7 differences between them of over 0.2 eV (0.61 on average) were 25% off, and 100% had the right sign. So rev-vdW-DF2 missed our pass mark (0.2 eV and 25%, with differences under 50% off and 85% right in sign). Trends between faces are barely tested. No measured case had a halogen, a precursor or a large ligand, or was on Mo or a compound.", "A random 75 early fragments were searched again, about three times as hard and from another seed. In rev-vdW-DF2 that found a state over 0.1 eV lower (3% of a mean formation energy) in 6 of them, by at most 0.8 eV. The larger ones among them had had about 50 to 65 starts on PET-MAD, where later ones have 112."], "first_starts_that_became_something_else_on_PET-MAD": {"CCHCC* + H*": 2, "cyclo[CCH(C)CH]*": 2, "CHCCHC*": 2}, "formation_energy_eV": {"reaction": "4 CH4(g) → CCHCHC* + 7 H2(g)", "rev-vdW-DF2": 3.72, "r²SCAN+rVV10": 4.06, "optB88-vdW": 3.92, "RPBE": 5.09, "range": "1.37 eV, 33% of their mean size (0.34 eV without RPBE)", "signs": "agree"}, "in_rev-vdW-DF2": {"bonded": "C to 3 Ir (×2); C to 1 Ir (×2)", "bonds_to_the_slab_Å": {"C1–Ir(s)": [2.0, 2.0, 2.15], "C2–Ir(s)": [2.29], "C4–Ir(s)": [2.29], "C6–Ir(s)": [2.0, 2.0, 2.15]}, "own_bonds_Å": {"C1–C2": 1.44, "C2–H3": 1.09, "C2–C4": 1.49, "C4–H5": 1.09, "C4–C6": 1.44}, "bader_charge_e": -0.7, "bader_charges_e": {"C1": -0.38, "C2": -0.05, "H3": 0.08, "C4": -0.05, "H5": 0.08, "C6": -0.38}, "work_function_eV": {"clean": 5.53, "with_it": 5.25}, "d_band_centre_of_the_bonded_atoms_when_clean_eV": -2.05, "largest_move_of_a_slab_atom_Å": 0.22, "wavenumbers_cm-1": "235 255 354 370 484 517 520 602 764 785 842 945 1099 1144 1234 1316 3060 3072", "poses_and_their_eV_above_it_on_the_structures_mesh": [["C to 2 Ir; C to 3 Ir", -0.04], ["C to 3 Ir (×2); C to 1 Ir (×2)", 0.0], ["C to 3 Ir (×2); C to 1 Ir (×2)", 0.09], ["C to 3 Ir (×2)", 0.17], ["C to 2 Ir (×2)", 0.43]], "structure_Å": "C1 0.00 0.00 1.05; C2 -0.35 -1.31 1.53; H3 -1.25 -1.53 2.11; C4 0.80 -2.25 1.53; H5 0.77 -3.18 2.11; C6 2.02 -1.65 1.05; Ir(s) -0.86 -0.96 -0.67; Ir(s) 1.74 0.07 0.05; Ir(s) -0.55 1.67 0.10; Ir(s) 1.25 -2.68 -0.67; Ir(s) 3.76 -1.85 0.10"}, "run_times": ["a search for a fragment's poses with the learned potential PET-MAD (78 atoms): 553 s on 16 vCPUs (AMD EPYC).", "relaxations with a learned potential, and not DFT (78 atoms): 25 s on one shared H100.", "rev-vdW-DF2 relaxation of a slab, 6 runs (72 to 78 atoms): 37 to 288 s each on 16 vCPUs (AMD EPYC, Intel Xeon).", "rev-vdW-DF2 single point on a slab, with a search for lower electronic states, 4 runs (72 to 78 atoms): 23 to 825 s each on 16 vCPUs (AMD EPYC, Intel Xeon).", "r²SCAN+rVV10 single point on a slab, with a search for lower electronic states, 2 runs (72 to 78 atoms): 120 to 198 s each on 16 vCPUs (AMD EPYC).", "optB88-vdW single point on a slab, with a search for lower electronic states, 2 runs (72 to 78 atoms): 48 to 154 s each on 16 vCPUs (AMD EPYC, Intel Xeon).", "RPBE single point on a slab, with a search for lower electronic states, 2 runs (72 to 78 atoms): 37 to 110 s each on 16 vCPUs (AMD EPYC, Intel Xeon).", "rev-vdW-DF2 force constants of an adsorbate by finite differences in the DFT code (78 atoms): 923 s on 16 vCPUs (Intel Xeon)."]}